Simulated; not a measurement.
{"conductor": "WSi2 (C11b)", "boundary": "(213) twin boundary", "disorientation_deg": 68, "series": ["The resistance of grain boundaries in WSi2 (C11b): twins by 180° about the boundary's normal", "The resistance of the (213) twin boundary in C11b conductors"], "method": "Landauer transmission at zero bias between two semi-infinite perfect crystals, from plane-wave PAW DFT in our DFT code, in r²SCAN, PBEsol, LAK (the meta-GGA of Lebeda, Aschebrock and Kümmel) and PBEsol+SOC (with spin–orbit coupling), all on one structure. The junction's potential comes from a slab of 159 atoms, with about 25 Å or more of each crystal, k-points that span 38 Å or more, a Gaussian smearing of 0.1 eV and no search for lower electronic states. The program then solved that slab again with Fermi–Dirac occupations at 300 K, on k-points that it chose for an error of 1% in the resistance (282 inequivalent ones in r²SCAN, where the table of runs counts the first run's). Each crystal's potential comes from a bulk run of its own. The plane waves fade out smoothly around 330 eV in r²SCAN, 330 eV in PBEsol, 570 eV in LAK and 330 eV in PBEsol+SOC. The conductance per area, G, is averaged over the electrons' energies at 300 K, with the atoms at rest, and is summed over 1,497 inequivalent k-points in r²SCAN, which the program refined. With G₁ and G₂ the perfect crystals' ballistic conductances, the specific resistance is 1/G − (1/G₁ + 1/G₂)/2, a formula that takes the arriving electrons' directions to be randomised. 1 fΩ m² is 10⁻¹⁵ Ω m².", "structure_found_by": "The clean boundary is flat, ordered and at 0 K. 687 trials on interatomic potentials, ranked by the learned potential PET-MAD, proposed its forms, at the crystal's own composition. r²SCAN relaxed the best in a periodic bicrystal, whose boundaries are about 11 Å apart, and this is the lowest that ended soundly, or the simplest that ties with it. It was then set between two perfect crystals at r²SCAN's lattice, which were held at the offset of that bicrystal's grains, and r²SCAN relaxed the 16 Å between them again, in a slab with about 7 Å or more of each.", "tests": "On 15 ordered grain boundaries in 11 conductors, 25 Å of each crystal in the slab changed the resistance by at most 0.5%. Relaxing a region about 10 Å thicker around each of those boundaries changed its resistance by at most 2%. As a second code, SIESTA with TBtrans repeated 200 of our smaller ordered boundaries in PBEsol, on the same structures and by the same formula. Of those, 95 had a guest, and 183 were drawn at random. It gave no result on 2 more. Our DFT code's whole resistance differed from SIESTA's by a median 1.3%, and by at most 20%.", "lab_check": "We found no usable measurement of the resistance of a boundary or fault in such a compound. On elemental metals' clean boundaries this method missed its lab check, as in earlier studies, since real polycrystals resisted up to several times as much.", "doubts": ["Some of these results are doubtful; see the notes after them."], "results": {"r²SCAN": {"specific_resistance_fOhm_m2": 16.8, "conductance_per_fOhm_m2": 0.04257, "perfect_crystal's_ballistic_conductance_per_fOhm_m2": 0.149, "percent_of_channels_reflected": 71.4, "program's_estimate_of_the_k_sum's_error_in_the_conductance_percent": 0.7}, "PBEsol": {"specific_resistance_fOhm_m2": 15.8, "conductance_per_fOhm_m2": 0.04534, "perfect_crystal's_ballistic_conductance_per_fOhm_m2": 0.159, "percent_of_channels_reflected": 71.6, "program's_estimate_of_the_k_sum's_error_in_the_conductance_percent": 0.7}, "LAK": {"specific_resistance_fOhm_m2": 17.0, "conductance_per_fOhm_m2": 0.04172, "perfect_crystal's_ballistic_conductance_per_fOhm_m2": 0.143, "percent_of_channels_reflected": 70.8, "program's_estimate_of_the_k_sum's_error_in_the_conductance_percent": 0.7}, "PBEsol+SOC": {"specific_resistance_fOhm_m2": 16.6, "conductance_per_fOhm_m2": 0.04339, "perfect_crystal's_ballistic_conductance_per_fOhm_m2": 0.154, "percent_of_channels_reflected": 71.9, "program's_estimate_of_the_k_sum's_error_in_the_conductance_percent": 0.8}}, "range_across_methods_as_percent_of_their_mean": 7.2, "resistivity_that_one_such_boundary_across_a_line_every_10_nm_would_add_uOhm_cm": {"r²SCAN": 168, "PBEsol": 158, "LAK": 170, "PBEsol+SOC": 166}, "copper_calculated_likewise": {"boundary": "Σ5 (210)[001] symmetric tilt boundary", "specific_resistance_fOhm_m2": {"r²SCAN": 0.142, "PBEsol": 0.14, "LAK": 0.146}, "this_boundary's_over_that": {"r²SCAN": 120, "PBEsol": 110, "LAK": 120}}, "the_boundary": {"about": "In r²SCAN, for the clean boundary in the periodic bicrystal. A bond joins unlike atoms within 3.27 Å. An atom is disturbed if its neighbours lie, as a root mean square, over a tenth of the shortest bond from their places in either grain.", "lattice_constants_A": [3.212, 3.212, 7.804], "energy_J_m2": 1.107, "excess_volume_A3_per_A2": 0.09, "repeat's_area_A2": 32.0, "the_boundary's_plane_is": "a mirror", "disturbed_atoms_per_nm2": 28.1, "net_bonds_missing_per_nm2": 6.2, "shortest_distances_A": {"bicrystal": {"Si–Si": 2.54, "Si–W": 2.53, "W–W": 2.81}, "bulk": {"Si–Si": 2.58, "Si–W": 2.61, "W–W": 3.21}}}, "its_electrons": {"method": "r²SCAN", "percent_reflected_at_0.15_eV_below_the_Fermi_level_at_it_and_0.15_eV_above": [61, 73, 72], "least_and_most_Bader_charge_e": {"between_the_crystals": {"Si": [-0.16, -0.01], "W": [0.07, 0.15]}, "in_the_lower_crystal": {"W": 0.08, "Si": -0.04}}}, "structure": {"repeat_in_the_plane_A": [[7.1813, 0.0, 0.0], [-0.7181, 4.4571, 0.0]], "lower_crystal": {"fills_the_heights_below_A": 3.187, "vectors_A": [[-0.7181, 4.4571, 0.0], [-7.1813, 0.0, 0.0], [-2.8725, 0.6942, 1.2573]], "atoms_A": [["W", 4.668, 1.881, 5.073], ["Si", 4.668, -0.406, 6.336], ["Si", 4.668, -2.663, 7.582]]}, "atoms_between_A": [["Si", 4.668, 4.162, 3.809], ["W", 0.358, 1.185, 3.813], ["Si", 2.513, 2.663, 3.822], ["Si", 2.513, 0.398, 5.067], ["W", 4.665, 1.875, 5.074], ["Si", -0.36, 3.353, 5.081], ["W", 1.799, 2.569, 6.316], ["Si", 6.822, 1.089, 6.328], ["Si", 3.947, 4.045, 6.342], ["W", 6.093, 3.252, 7.573], ["Si", 1.799, 0.276, 7.582], ["Si", 3.945, 1.785, 7.597], ["Si", 1.066, 2.445, 8.845], ["Si", 6.096, 0.961, 8.859], ["W", 3.228, 3.941, 8.866], ["W", 1.067, 0.147, 9.995], ["Si", 5.387, 3.127, 10.106], ["Si", 3.19, 1.68, 10.133], ["Si", 2.475, 3.839, 11.403], ["Si", 0.32, 2.29, 11.403], ["W", 5.397, 0.83, 11.403], ["Si", 3.19, 1.68, 12.673], ["Si", 5.387, 3.127, 12.699], ["W", 1.067, 0.147, 12.81], ["W", 3.228, 3.941, 13.939], ["Si", 6.096, 0.961, 13.947], ["Si", 1.066, 2.445, 13.961], ["Si", 3.945, 1.785, 15.208], ["Si", 1.799, 0.276, 15.224], ["W", 6.093, 3.252, 15.233], ["Si", 3.947, 4.045, 16.464], ["Si", 6.822, 1.089, 16.478], ["W", 1.799, 2.569, 16.49], ["Si", -0.36, 3.353, 17.725], ["W", 4.665, 1.875, 17.732], ["Si", 2.513, 0.398, 17.739], ["Si", 2.513, 2.663, 18.984], ["W", 0.358, 1.185, 18.993], ["Si", 4.668, 4.162, 18.997]], "upper_crystal": {"fills_the_heights_above_A": 19.619, "vectors_A": [[0.7181, -4.4571, 0.0], [7.1813, 0.0, 0.0], [2.8725, -0.6942, 1.2573]], "atoms_A": [["W", 1.795, 2.576, 16.476], ["Si", 1.795, 4.863, 17.739], ["Si", 1.795, 7.12, 18.985]]}}, "notes_on_the_results": {"doubts": ["In r²SCAN, PBEsol, LAK and PBEsol+SOC: a crystal has few channels. "]}, "run_times": ["r²SCAN relaxation between two leads, in our DFT code (75 atoms): 10 s on one H200.", "r²SCAN transmission in our DFT code (159 atoms): 268 s on one H200.", "PBEsol transmission in our DFT code (159 atoms): 398 s on one H200.", "LAK transmission in our DFT code (159 atoms): 542 s on one H200.", "PBEsol+SOC transmission in our DFT code (159 atoms): 4,698 s on one H200."]}